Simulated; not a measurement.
{"formula": "Cs8Au3Cl4", "space_group": "C2/m", "property": "band gap", "method": {"name": "HSE06, without phonons or spin–orbit coupling", "program": "dft", "known_error": "We have no test on such magnets, and in our tests on 44 magnetic insulators of 3d metals HSE06 missed the measured gap by 0.7 eV on average."}, "notes": ["Whether the gap is direct is judged in the zone of the magnetic cell, which is twice as large as the crystal's primitive cell and folds its bands.", "HSE06 with spin–orbit coupling isn't set up here for magnets.", "Spin–orbit coupling, which is left out, may change this gap.", "The remaining notes are on the crystal's structure and ground state.", "r²SCAN+rVV10 can choose the wrong magnetic order, or give one to a crystal that really has none."], "structure": {"cell": {"a": 14.052, "b": 14.082, "c": 9.892, "beta": 134.5}, "sites": [["Cs", "4g", 0, 0.2527, 0], ["Cs", "4h", 0, 0.2547, 0.5], ["Cs", "4i", 0.2566, 0, 0.5074], ["Cs", "4i", 0.2616, 0, 0.0136], ["Au", "2a", 0, 0, 0], ["Au", "4e", 0.25, 0.25, 0], ["Cl", "2b", 0, 0.5, 0], ["Cl", "2d", 0, 0.5, 0.5], ["Cl", "4f", 0.25, 0.25, 0.5]], "relaxed_in": "r²SCAN+rVV10", "starting_structure": "a calculated one from the Alexandria database"}, "values": {"band_gap_eV": 0.3, "gap_type": "indirect", "least_direct_gap_eV": 0.48, "band_gap_with_spin_orbit_eV": null}, "ground_state": {"method": "r²SCAN+rVV10", "program": "dft", "energy_above_hull_meV_per_atom": 81, "band_gap_eV": 0.14, "band_gap_with_spin_orbit_eV": 0.0, "magnetic_order": "antiferromagnetic"}, "notes_on_the_results": {"notes": ["The remaining notes are on the crystal's structure and ground state.", "Each spin is spread over several atoms or lies between them. The spin density's absolute value adds up to 0.91 μB per formula unit, and the moments within atomic spheres, without their signs, to 0.09. The state that counts as parallel spins has a net moment of 1.00 μB per formula unit.", "Another opposed order of its spins, which wasn't relaxed, may lie as low, and would have somewhat different moments and bands."]}, "run_times": {"this_property": ["HSE06 single point with band energies, 2 runs (30 atoms, 4 k-points, spin-polarised): 3.4 min (bands at 4 k-points) and 3.4 min (bands at 5 k-points) on 32 vCPUs (Intel Xeon)."]}}